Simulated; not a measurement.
{"formula": "CdTe", "space_group": "F-43m", "property": "point defect", "of": {"defect": "W on Cd's site"}, "method": {"name": "r²SCAN+rVV10 supercell at one k-point, searched from several starting structures in PBEsol, corrected for its size, and set against HSE06's band edges, with the energies of the states that are stable or nearly so from a larger supercell of 128 atoms", "program": "VASP 6.6.1, with our DFT code for the band edges and the permittivity, and pydefect 0.10.1 for the correction", "known_error": "Twenty-nine levels of Ti to Cu, nearly all in tetrahedral semiconductors, were 0.2 eV from measured ones on average, but both in gaps of over 3.5 eV were 0.8 too high; formation energies were 0.5 eV off for Schottky and Frenkel pairs, nearly all in halides, and a like calculation of neutral oxygen vacancies was 0.8 eV off; those tests had no larger supercell and no 4d or 5d guest."}, "notes": ["Charges from +4 to −2 were calculated, in a supercell of 54 atoms whose images lie 13.8 Å apart. There, at one mean-value k-point, away from Γ, VASP relaxed 29 defect structures with PBEsol, and then, with r²SCAN+rVV10, the best at each charge that the defect held. A relaxation stops, often at its first step in the second functional, once it is predicted to gain under 4 meV more in the first or 8 meV in the second, and that gain is counted. One that runs out of steps may have up to 50 meV left. The size correction (after Kumagai and Oba) uses a static permittivity of 10.5.", "Spin–orbit coupling is left out, though it is strong in the 5d shell of W, so any level or spin that involves that shell is less sure.", "The remaining notes are on the crystal's structure and ground state.", "Without spin–orbit coupling, a narrow gap in r²SCAN+rVV10 of a compound of Sb, Te, Hg or Tl can be too wide as well as too narrow.", "With spin–orbit coupling a gap in r²SCAN+rVV10 is usually too narrow, so it needn't be nearer the real one than the gap without."], "caution": "Some of these results are doubtful; see the notes after them.", "structure": {"cell": {"a": 6.52}, "sites": [["Cd", "4a", 0, 0, 0], ["Te", "4c", 0.25, 0.25, 0.25]], "relaxed_in": "r²SCAN+rVV10", "starting_structure": "a measured one from the Crystallography Open Database"}, "values": {"host_band_gap_eV": 1.57, "stable_charges": [2, 1, 0], "transition_levels": [{"charges": "+2/+1", "above_valence_band_eV": 0.76, "below_conduction_band_eV": 0.81}, {"charges": "+1/0", "above_valence_band_eV": 1.45, "below_conduction_band_eV": 0.12}], "formation_energy_with_fermi_level_at_valence_band_top_eV": {"+4": 2.68, "+3": 2.17, "+2": 1.8, "+1": 2.56, "0": 4.01, "-1": 5.97}, "formation_energy_with_fermi_level_in_mid_gap_eV": 3.34, "growth_for_these_energies": {"favours_the_defect": "most", "chemical_potentials_from_elements_at_0_K_eV": {"W": 0.0, "Cd": -0.86}, "in_equilibrium_with": ["elemental W", "solid WTe₂ from the Materials Project"]}, "unpaired_electrons": {"+2": 2, "+1": 3, "0": null}, "capture_of_a_carrier": {"charge_before": 2, "captures": "electron", "zero_phonon_line_eV": 0.81, "relaxation_energy_eV": 0.22, "mean_phonon_energy_meV": 13, "huang_rhys_factor": 16.7, "classical_barrier_to_nonradiative_capture_eV": 0.4, "emission_peak_if_radiative_eV": 0.59, "emission_width_at_300_K_eV": 0.25}}, "ground_state": {"method": "r²SCAN+rVV10", "program": "our DFT code", "energy_above_hull_meV_per_atom": 0, "magnetic_order": "none"}, "notes_on_the_results": {"notes": ["Aligned by the mean electrostatic potential, HSE06's valence-band top lies 0.22 eV below r²SCAN+rVV10's, and its conduction-band bottom 0.19 eV above r²SCAN+rVV10's, whose gap is 1.17 eV with the supercell's settings. These values leave out spin–orbit coupling, which narrows the ground state's gap by 0.26 eV. Unless it is said below, a deep level stays put while those edges move, so its depth changes by that edge's shift.", "With r²SCAN+rVV10, VASP also relaxed the states that are stable or nearly so in a larger supercell, of 128 atoms whose images lie 18.4 Å apart, and corrected them likewise. That changed their energies by −0.01 eV at +2, +0.06 eV at +1 and 0.00 eV at 0. The results include those changes, while the structures, the relaxation that follows a capture and any other state's energy are the first cell's. Counting from the valence-band top, the first cell alone gave (+2/+1) at 0.68 eV; (+1/0) at 1.51 eV.", "No negative state was found to be stable in the gap (though the crossing (0/−1) lies only 0.39 eV inside the conduction band).", "At a charge of +2, with two unpaired electrons and 88% of the atoms' spin on one W, it has 4 Te at 2.65 Å, where Cd had 4 Te at 2.82 Å. At a charge of +1, with three unpaired electrons and 88% of the atoms' spin on one W, it has 4 Te at 2.70 Å, where Cd had 4 Te at 2.82 Å. At a charge of 0, it has 4 Te at 2.65 Å, where Cd had 4 Te at 2.82 Å.", "At a charge of +2 the defect can capture an electron from the conduction-band bottom, which frees 0.81 eV. The atoms then move, by 4.2 amu^½ Å in mass-weighted distance, and give 0.22 eV to phonons, so the emission peaks at 0.59 eV. Of that relaxation, 0.04 eV is the correction for the cell's size, mostly for the ions' polarisation beyond it. The motion and its forces are only those within the cell. By the forces that set off that motion, the phonons' mean energy is 13 meV, and so the Huang–Rhys factor is 17. That makes the band 0.13 eV wide at half its height in the cold, and 0.25 eV at 300 K. The two states' parabolas cross 0.40 eV up, which is the classical barrier to capture without light. Any error in HSE06's gap passes into these energies. Stiff modes rule the phonons' mean energy, so the Huang–Rhys factor is a lower bound. This isn't the light of a transition within W's own d or f shells, which wasn't calculated. In our tests in GaN, this method's emission peaks were 0.15 to 0.9 eV too low.", "Where W has a partly filled d or f shell, its levels are less sure, since r²SCAN misplaces such a shell. The spin isn't settled, since in the first supercell, with two unpaired electrons the charge of 0 lies only about 0.01 eV higher than with none.", "These numbers aren't settled, and are only for information. With the Fermi level at the valence-band top, the formation energy came out at 8.38 eV at a charge of −2.", "The size correction reaches 2.1 eV in the first supercell, so the energy at a charge of +4 is less sure. Each charge's spin was chosen at a k-point that splits degenerate levels, and in PBEsol unless another came close there, so a higher one may be the true one. Only the nearest neighbours are listed, so longer bonds may be left out.", "The functionals r²SCAN+rVV10, HSE06 and DD-RSH-CAM agree that this defect can turn positive (a donor level), and that it is stable at a charge of +2, +1 and 0. A level counts here however deep it is, and needn't dope the crystal. Of the levels that can be compared, (+2/+1) differs most: r²SCAN+rVV10, HSE06 and DD-RSH-CAM put it 48%, 46% and 40% of the way up their gaps, and differ by 8% of the gap. These results aren't independent: each hybrid starts from r²SCAN+rVV10's structures and spins and tries no other charge, and r²SCAN+rVV10 takes HSE06's band edges."]}, "run_times": {"this_property": ["Our DFT code, r²SCAN single point, 2 runs (2 atoms): 2 s (5×5×5 k-mesh) and 3 s (8×8×8 k-mesh) on 4 vCPUs (Intel Xeon 6975P-C).", "Our DFT code, r²SCAN single point with band energies, 3 runs (2 atoms): from 3 s (7×7×7 k-mesh, bands at 4 k-points) to 5 s (5×5×5 k-mesh, bands at 2 k-points) on 4 vCPUs, summing to 12 s.", "Our DFT code, HSE06 single point (2 atoms, 6×6×6 k-mesh): 4 s on 16 vCPUs (AMD EPYC).", "Our DFT code, r²SCAN DFPT Γ-point phonons, permittivity and Born charges with their ground state (2 atoms, 7×7×7 k-mesh, 10×10×10 k-mesh for the density and further k-points of its own for the field's response): 36 s on 4 vCPUs (AMD EPYC).", "pydefect, finite-size charge corrections, 35 runs: 2 to 3 s each on 4 vCPUs, summing to 77 s.", "Its runs, timed or not, include those on the perfect crystal, and any on an element, but not those behind its hull of competing phases."]}}